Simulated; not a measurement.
{"formula": "Pb2Te3", "space_group": "C2/c", "property": "relaxed structure and formation energy", "method": {"name": "r²SCAN+rVV10", "program": "dft", "known_error": "On compounds with a large volume per atom in our tests, it missed measured formation enthalpies by 0.06 eV per atom and volumes by 1.7% on average. Its competing phases and elements may have used any of our builds. Put on one zero, their energies agreed within 0.13 meV per atom in nine of ten, but about one magnetic run in fifty ended in another state."}, "notes": ["A learned potential took the relaxation's first steps, and DFT finished it. No distortion of lower symmetry was looked for, except any that an order of spins or orbitals brings, so the crystal may be unstable against one.", "The values with spin–orbit coupling rest on a further run, with no atom moved. All the others leave it out. In our tests on four compounds of Pb, formation energies lay 0.12 eV per atom below measured enthalpies on average without the coupling, and 0.03 below with it.", "The hull is built from a list of measured and predicted phases of these elements, in the same method. Most of those were relaxed by a learned potential and then loosely by DFT, which in a few left the potential's cell as it was.", "Without spin–orbit coupling, which lowers free atoms of Tl, Pb, Bi and Po, the cohesive energy is too high.", "A label such as Te1 counts that element's sites, in the structure's order.", "The formation energy is relative to fcc Pb and trigonal Te.", "Our list of phases has no other structure of this formula, so none was compared.", "Its two gaps alone don't show whether spin–orbit coupling has inverted the bands.", "Without spin–orbit coupling, the gap in r²SCAN+rVV10 of a compound of Pb, Bi or Po can be far wider than the real one, as it is in PbTe and Bi₂Te₃.", "With spin–orbit coupling a gap in r²SCAN+rVV10 is usually too narrow, unless the bands are inverted, so it needn't be nearer the real one than the gap without."], "caution": "Some of these results are doubtful; see the notes after them.", "values": {"formation_energy_eV_per_atom": -0.313, "energy_above_hull_meV_per_atom": 78, "cohesive_energy_eV_per_atom": 3.06, "band_gap_eV": 0.59, "gap_is_direct": false, "least_direct_gap_eV": 0.61, "density_g_per_cm3": 7.78, "volume_Å3_per_atom": 34.03, "magnetic_order": "none", "formation_energy_with_spin_orbit_eV_per_atom": -0.249, "band_gap_with_spin_orbit_eV": 0.26, "least_direct_gap_with_spin_orbit_eV": 0.31, "dimensions_of_bonding": 3, "is_polar": false, "nearest_neighbours_Å": {"Te–Te": 2.8, "Pb–Te": 3.14}, "neighbours": {"Pb": "6 Te at 3.14 to 3.44 Å [1 more Te at 4.09 Å]", "Te1": "4 Pb (2 at 3.14 and 2 at 3.37 Å)", "Te2": "1 Te at 2.80 Å and 4 Pb (1 at 3.19, 2 at 3.28 and 1 at 3.44 Å)"}, "shortest_distances_of_other_pairs_Å": {"Pb–Pb": 3.94}, "lowest_mixture_of_other_formulas": [{"formula": "PbTe", "space_group": "Fm-3m", "share_of_atoms": 0.8, "formation_energy_eV_per_atom": -0.489, "structure_is_from": "the Materials Project"}, {"formula": "Te", "share_of_atoms": 0.2}], "energy_above_that_mixture_meV_per_atom": 78}, "structure": {"cell": {"a": 10.851, "b": 6.929, "c": 9.531, "beta": 108.24}, "sites": [["Pb", "8f", 0.1175, 0.1962, 0.1204], ["Te", "4e", 0, 0.8515, 0.25], ["Te", "8f", 0.166, 0.4003, 0.4332]], "relaxed_in": "r²SCAN+rVV10", "before_relaxation": {"source": "a calculated one from the Alexandria database", "space_group": "C2/c", "cell": {"a": 11.234, "b": 6.754, "c": 9.751, "beta": 107.9}, "sites": [["Pb", "8f", 0.1086, 0.2004, 0.1159], ["Te", "4e", 0, 0.8407, 0.25], ["Te", "8f", 0.1711, 0.4084, 0.4274]]}}, "notes_on_the_results": {"notes": ["With a gap as narrow as this crystal's, r²SCAN+rVV10 can put the wrong valley lowest, as it does in Ge.", "Through its 6 Te, Pb shares a face with 1 Pb, edges with 3 Pb, and corners with 9 Pb (Pb–Te–Pb 93 to 169°).", "No moments survive from a start with parallel spins.", "The band gap is indirect, from a point near k = (0.86, 0.21, 0.13) to a point near k = (0.9, 0.26, 0.07). At their nearest, the two edges' k-points lie 0.05 Å⁻¹ apart. The least direct gap lies at a point near k = (0.85, 0.25, 0.14). Here k is in the reciprocal axes of the conventional cell."]}, "run_times": {"relaxation_and_ground_state": ["The learned potential PET-MAD, first guess at the structure, which DFT may not use (10 atoms): 13 s on 4 vCPUs (AMD EPYC).", "r²SCAN+rVV10 single point, 2 runs (10 atoms): 11 s (48 k-points) and 17 s (30 k-points, spin-polarised) on 4 vCPUs (AMD EPYC).", "r²SCAN+rVV10 single point (10 atoms, 120 k-points): 7 s on 16 vCPUs (AMD EPYC).", "r²SCAN+rVV10 relaxation (10 atoms, 63 k-points, 9 steps): 16 s on 16 vCPUs (AMD EPYC).", "r²SCAN+rVV10 single point with band energies, 4 runs (10 atoms, 72 k-points): from 7 s (bands at 44 k-points) to 11 s (bands at 41 k-points) on 16 vCPUs (AMD EPYC), summing to 36 s.", "r²SCAN+rVV10+SOC single point with band energies, 2 runs (10 atoms, 48 k-points): 14 s (with a search for the band edges over many further k-points) and 16 s (bands at 12 k-points) on 16 vCPUs (AMD EPYC).", "Together these used 26 vCPU-minutes."]}}